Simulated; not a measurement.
{"reaction": "[Ir(H₂O)₆]³⁺ + C₂H₇NO ⇌ [Ir(C₂H₇NO)(H₂O)₄]³⁺ + 2 H₂O", "what": "Binding of C₂H₇NO, to give Ir(III) with 1 × ethanolamine, at a net charge of +3", "ligand": {"name": "ethanolamine", "as_a_neutral_molecule": "C₂H₇NO", "SMILES_without_its_movable_protons,_and_with_its_donors_numbered": "[NH2:1]CC[O-:2]"}, "about": "An equilibrium in water at 25 °C and infinite dilution, of the sort that decides what wet etches, cleans and polishes dissolve and keep in solution. A complex here has one central atom, and is given in its lowest form found, with whatever number of bound waters that has. Ions and ligands are crossed to fill series, so many of these species would really precipitate, polymerise or react further, or form too slowly to be seen, and none of that is considered.", "series": ["Binding of C₂H₇NO, to give M(III) with 1 × ethanolamine, at a net charge of +3", "Binding of L, with a charge of 0, to give Ir(III) with 1 × L, at a net charge of +3", "Binding of C₂H₇NO, to give Ir(III) with n × ethanolamine, at a net charge of +3"], "method": {"solvent": "There are two models of the water, both inside a continuum. The fuller one gives each solute 12 explicit outer waters, beyond any that are bound to its centre. The other has no outer waters. The continuum has no hydrogen bonds, and hydrates small or highly charged ions too weakly, so without outer waters a reaction that neutralises charge is often too favourable by many powers of ten.", "structures": "The learned potential OrbMol-v2, with a cheap continuum and corrections from DFT, searched the number of bound waters, the donors, the protons' places, the shape and the conformation. The lowest forms were then relaxed in B3LYP-D4 by PySCF, in C-PCM water with SMD's radii, with def2-SVP on H to F, def2-TZVP on heavier atoms (less the main groups' f functions), and diffuse functions on N, chalcogens and halogens. They were ranked by their free energy in ωB97M-V, the main method, less 8 kJ/mol for each bound water, which is our estimate of its gain from outer waters. The lowest was given outer waters, as were any close second and any likely form with one or two more bound waters, which may last only among outer ones. The lowest of those was then taken, by that method and the potential's vibrations, or by DFT's own where those were in doubt. It's used in every method. The model with no outer waters uses the form from which that cluster was begun, which needn't be its own lowest. Except under its clusters, a species is described below as it is with no outer waters.", "outer_waters": "The learned potential searched about 250 arrangements of the outer waters on that form, and B3LYP-D4 relaxed the whole of the likeliest cluster in which the solute keeps its protons and ligands. Its vibrations are from one-sided differences of DFT's forces, less the potential's estimate of their anharmonic error. A solute X has the chemical potential of X(H₂O)₁₂, less that of (H₂O)₁₂ at a twelfth of the liquid's concentration. One minimum so stands for the liquid's many arrangements. Bound waters may come off as it relaxes, which leaves more than 12 outer ones, and those further ones are subtracted at water's own chemical potential. The solute's conformation isn't searched again among the waters, so it may keep an inner hydrogen bond that they would really open. A free ligand, or an ion with only water's ligands, usually has the mean of two or three independent searches. Any CCSD(T) value with outer waters is ωB97M-V's, plus what CCSD(T) changes in the reaction without them, in which each proton is for this counted as H₃O⁺ less H₂O. There is none if a species has another form among the waters.", "free_energies": "All methods share the terms for nuclear motion: a rigid rotor with B3LYP-D4's unscaled harmonic vibrations, from differences of its forces, with Grimme's free-rotor entropy for modes under about 100 cm⁻¹. Small imaginary wavenumbers, which waters' nearly free turns often give, count as real. The terms include the spin's multiplicity and the symmetry number, which for a complex and its clusters is that of its donors on the nearest ideal polyhedron, halved if it's chiral and its ligand isn't. A linear complex has the whole molecule's, if that is larger. Other forms, conformers and orbital degeneracy aren't counted. Solutes are at 1 mol/L, and water is the pure liquid.", "energies": "Final energies are single points by PySCF, in the def2-TZVPD basis with density fitting, in SMD's continuum of water at 25 °C, with SMD18's radii for Br and I and at least 2 Å for each metal. Elements past Kr have def2's scalar-relativistic core potentials, and there is no other relativity, no spin–orbit coupling and no counterpoise correction. The second continuum is C-PCM, with 1.2 times the van der Waals radii (1.32 Å for H, and at least 2.4 Å for metals) and no surface tensions. The values in a vacuum are on the same structures. There most ions with two or more negative charges don't bind their last electrons, which only the basis holds in. CCSD(T) is a composite estimate of its basis limit in a vacuum, with ωB97M-V's solvation energy added: Hartree–Fock in quadruple zeta, MP2's correlation extrapolated from triple and quadruple zeta (both by PySCF), and Psi4's DLPNO-CCSD(T) less its local MP2 in triple zeta, with its normal cut-offs, but for a tight one on pairs and looser ones on triples. The bases are jun-cc-pV(n+d)Z for H, B to F and Al to Cl, cc-pwCVnZ for the d block, and aug-cc-pwCVnZ less its highest diffuse shell for the heavier p block, with core potentials from Cu on. The d block's outer cores and the heavier p block's d shells are correlated, and other cores are frozen. On 14 small reactions of ours, the local approximation was 0.014 eV (0.6% of their mean size) from canonical CCSD(T) on average, and at most 0.04 eV (3%), and bound every complex a little too weakly.", "water": "With outer waters, a water molecule's chemical potential is the step from (H₂O)₁₂ to (H₂O)₁₃, by the means of about 16 searches of each. Without them, it's that of one molecule in the continuum, at 55.34 mol/L.", "properties": "Charges, spins and Wiberg's bond orders are of ωB97M-V's orbitals in SMD, in intrinsic atomic orbitals that are built on the free atoms' Hartree–Fock orbitals. The frontier levels are that calculation's too, where the lowest empty one is often a diffuse state, and the dipole is about the centre of mass.", "tests": "Of 464 species that were searched again with twice the starts, 13 came out over 14 kJ/mol lower with outer waters, which is 2.5 powers of ten in a constant, and 13 as much higher. The largest fall was 25 kJ/mol. Of 925 searches of outer waters on ions that had several, 1 ended over 25 kJ/mol above their middle one, or the lower of two. Such a stray is left out, but wouldn't be noticed in a complex with a ligand, which nearly always has only one. In 189 reactions with no outer waters, ωB97M-V/def2-QZVPPD was 2.9 kJ/mol from the main method on average (4.2% of their free energies' mean size). In 189 reactions with no outer waters, ωB97M-V by Psi4 was 0.9 kJ/mol from the main method on average (1.3% of their free energies' mean size).", "runs": "The runs below include those on rival forms, whose warnings needn't apply to the forms that are used."}, "results": [{"model": "with 12 outer waters", "equation": "[Ir(H₂O)₆]³⁺ + C₂H₇NO ⇌ [Ir(C₂H₇NO)(H₂O)₄]³⁺ + 2 H₂O", "known_error": "Against 553 binding constants that were measured, or follow from measured constants, ωB97M-V's values with 12 outer waters were 2.5 powers of ten off on average (50% of their mean size), with a mean error of +1.8. The other methods' average misses were: PBE0-D3(BJ) 3.3, r²SCAN-D4 2.9, CCSD(T) 2.5 (on 131). Between like-charged cases that differ only in the ion or the ligand, the 2741 changes were off by 67% of their measured mean size, and 92% of the 1754 of a power of ten or more had the right sign. Within one oxidation state, the 2708 changes were off by 67% of their measured mean size, and 92% of the 1736 of a power of ten or more had the right sign. The check of ωB97M-V, whose marks were 2 powers of ten, 50% and 85%, was missed. For the 172 with a ligand that we class, like this one, as binding by two donors, the mean error was +2.3, with a standard deviation of 1.8. Too few have this case's charges or this ion or this ligand to give an error for those.", "scatter": "Independent searches of one solute's outer waters scatter by about 6 kJ/mol, which here is a standard deviation of about 1.3 in the value.", "log₁₀ K of binding": {"ωB97M-V": 11.9, "PBE0-D3(BJ)": 12.4, "r²SCAN-D4": 11.4, "CCSD(T)": 14.2}, "agreement": "The 4 methods agree in sign, and span 2.8, or 24% of ωB97M-V's value. They share the structures and the model of the water, whose errors aren't in that spread."}, {"model": "with no outer waters", "equation": "[Ir(H₂O)₆]³⁺ + C₂H₇NO ⇌ [Ir(C₂H₇NO)(H₂O)₄]³⁺ + 2 H₂O", "known_error": "Against 553 binding constants that were measured, or follow from measured constants, ωB97M-V's values with no outer waters were 9.3 powers of ten off on average (185% of their mean size), with a mean error of +9.3. The other methods' average misses were: PBE0-D3(BJ) 10.0, r²SCAN-D4 10.1, LC-ωPBE-D3(BJ) 10.4, CCSD(T) 9.1 (on 188). Between like-charged cases that differ only in the ion or the ligand, the 2741 changes were off by 121% of their measured mean size, and 93% of the 1754 of a power of ten or more had the right sign. Within one oxidation state, the 2708 changes were off by 120% of their measured mean size, and 93% of the 1736 of a power of ten or more had the right sign. The check of ωB97M-V, whose marks were 2 powers of ten, 50% and 85%, was missed. For the 172 with a ligand that we class, like this one, as binding by two donors, the mean error was +9.8, with a standard deviation of 4.6. Too few have this case's charges or this ion or this ligand to give an error for those.", "log₁₀ K of binding": {"ωB97M-V": 18.4, "PBE0-D3(BJ)": 19.5, "r²SCAN-D4": 19.0, "LC-ωPBE-D3(BJ)": 19.9, "CCSD(T)": 20.7}, "agreement": "The 5 methods agree in sign, and span 2.3, or 13% of ωB97M-V's value. They share the structures and the model of the water, whose errors aren't in that spread.", "in_another_continuum": {"ωB97M-V in C-PCM": 22.2}}], "free_energy's_parts_kJ_per_mol": {"ωB97M-V energy in a vacuum": -203.9, "ωB97M-V SMD solvation": 110.8, "B3LYP-D4 nuclear motion, with spin and symmetry": -11.9, "total with no outer waters": -105.0, "ωB97M-V change to the model with outer waters": 36.8, "total with 12 outer waters": -68.2}, "species": [{"species": "[Ir(H₂O)₆]³⁺", "spin": "singlet", "spins_tried": ["singlet"], "coordination_number": 6, "shape": "octahedral", "bonds_to_the_centre": [{"donor": "H₂O", "B3LYP-D4_lengths_Å": [2.059, 2.059, 2.06, 2.06, 2.06, 2.06], "ωB97M-V_bond_orders": [0.39, 0.39, 0.39, 0.39, 0.39, 0.39]}], "ωB97M-V_charges_e": {"Ir": 1.42, "H₂O, on average": 0.26}, "most_positive_proton": {"on": "O", "ωB97M-V_charge_e": 0.458, "B3LYP-D4_bond_length_Å": 0.976}, "ωB97M-V_levels_eV": {"highest filled": -10.728, "lowest empty": 0.213}, "ωB97M-V_dipole_D": 6.64, "ωB97M-V_SMD_solvation_energy_kJ_per_mol": -2016.6, "CCSD_T1_diagnostic": 0.0139, "B3LYP-D4_zero_point_energy_kJ_per_mol": 412.2, "B3LYP-D4_symmetric_stretch_of_the_bonds_to_the_centre_cm⁻¹": 523, "symmetry_number": 24, "searched": {"relaxations by the learned potential": 264, "constitutions ranked by DFT": 4, "forms that DFT began to relax": 5}, "its_clusters_with_outer_waters": [{"hydrogen_bonds_given_to_the_outer_waters": 12, "hydrogen_bonds_taken_from_them": 3, "ωB97M-V_charge_on_them_e": 0.99, "B3LYP-D4_bonds_to_the_centre_Å": {"H₂O": [2.054, 2.056, 2.067, 2.069, 2.071, 2.079]}, "ωB97M-V_chemical_potential_less_that_with_no_outer_waters_kJ_per_mol": -102.0}, {"hydrogen_bonds_given_to_the_outer_waters": 12, "hydrogen_bonds_taken_from_them": 2, "ωB97M-V_charge_on_them_e": 0.99, "B3LYP-D4_bonds_to_the_centre_Å": {"H₂O": [2.05, 2.05, 2.054, 2.073, 2.081, 2.084]}, "ωB97M-V_chemical_potential_less_that_with_no_outer_waters_kJ_per_mol": -105.2}, {"hydrogen_bonds_given_to_the_outer_waters": 12, "hydrogen_bonds_taken_from_them": 3, "ωB97M-V_charge_on_them_e": 1.0, "B3LYP-D4_bonds_to_the_centre_Å": {"H₂O": [2.056, 2.058, 2.064, 2.066, 2.076, 2.078]}, "ωB97M-V_chemical_potential_less_that_with_no_outer_waters_kJ_per_mol": -105.7}]}, {"species": "C₂H₇NO", "spin": "singlet", "the_ligands'_movable_protons_are_on": {"alcohol O": 1}, "most_positive_proton": {"on": "O", "ωB97M-V_charge_e": 0.397, "B3LYP-D4_bond_length_Å": 0.97}, "ωB97M-V_most_negative_donor's_charge_e": -0.72, "ωB97M-V_levels_eV": {"highest filled": -9.259, "lowest empty": 1.244}, "ωB97M-V_dipole_D": 1.69, "ωB97M-V_SMD_solvation_energy_kJ_per_mol": -39.8, "CCSD_T1_diagnostic": 0.0097, "B3LYP-D4_zero_point_energy_kJ_per_mol": 255.5, "symmetry_number": 1, "searched": {"relaxations by the learned potential": 132, "constitutions ranked by DFT": 2, "forms that DFT began to relax": 4}, "its_clusters_with_outer_waters": [{"hydrogen_bonds_given_to_the_outer_waters": 1, "hydrogen_bonds_taken_from_them": 3, "ωB97M-V_charge_on_them_e": -0.17, "ωB97M-V_chemical_potential_less_that_with_no_outer_waters_kJ_per_mol": 5.1}, {"hydrogen_bonds_given_to_the_outer_waters": 2, "hydrogen_bonds_taken_from_them": 3, "ωB97M-V_charge_on_them_e": -0.16, "ωB97M-V_chemical_potential_less_that_with_no_outer_waters_kJ_per_mol": 7.3}, {"hydrogen_bonds_given_to_the_outer_waters": 1, "hydrogen_bonds_taken_from_them": 2, "ωB97M-V_charge_on_them_e": -0.12, "ωB97M-V_chemical_potential_less_that_with_no_outer_waters_kJ_per_mol": 11.8}]}, {"species": "[Ir(C₂H₇NO)(H₂O)₄]³⁺", "spin": "singlet", "spins_tried": ["singlet"], "coordination_number": 6, "shape": "octahedral", "opposite_each_other": ["H₂O and H₂O", "H₂O and alcohol OH of C₂H₇NO", "H₂O and amine N of C₂H₇NO"], "bonds_to_the_centre": [{"donor": "amine N of C₂H₇NO", "B3LYP-D4_lengths_Å": [2.05], "ωB97M-V_bond_orders": [0.55]}, {"donor": "alcohol OH of C₂H₇NO", "B3LYP-D4_lengths_Å": [2.058], "ωB97M-V_bond_orders": [0.39]}, {"donor": "H₂O", "B3LYP-D4_lengths_Å": [2.065, 2.065, 2.067, 2.113], "ωB97M-V_bond_orders": [0.39, 0.39, 0.38, 0.3]}], "ωB97M-V_charges_e": {"Ir": 1.33, "C₂H₇NO": 0.67, "H₂O, on average": 0.25}, "the_ligands'_movable_protons_are_on": {"alcohol O, bound to the centre": 1}, "most_positive_proton": {"on": "O", "ωB97M-V_charge_e": 0.458, "B3LYP-D4_bond_length_Å": 0.975}, "ωB97M-V_levels_eV": {"highest filled": -10.565, "lowest empty": 0.287}, "ωB97M-V_dipole_D": 3.42, "ωB97M-V_SMD_solvation_energy_kJ_per_mol": -1884.0, "CCSD_T1_diagnostic": 0.0138, "B3LYP-D4_zero_point_energy_kJ_per_mol": 546.8, "symmetry_number": 1, "searched": {"relaxations by the learned potential": 176, "constitutions ranked by DFT": 7, "forms that DFT began to relax": 9}, "other_forms": [{"form": "[Ir(C₂H₇NO)(H₂O)₅]³⁺", "spin": "singlet", "shape": "octahedral", "donors": {"amine N of C₂H₇NO": 1, "H₂O": 5}, "the_ligands'_movable_protons_are_on": {"alcohol O": 1}, "free_energy_above_it_with_no_outer_waters_kJ_per_mol": {"ωB97M-V": 16.4, "PBE0-D3(BJ)": 13.6, "r²SCAN-D4": 12.3, "LC-ωPBE-D3(BJ)": 20.0}}], "B3LYP-D4_harmonic_wavenumbers_cm⁻¹": "60 96 106 111 146 156 163 166 174 183 208 212 239 293 333 438 462 469 486 503 532 579 621 650 661 684 702 785 831 844 850 873 894 903 985 1051 1057 1172 1198 1246 1292 1328 1385 1438 1448 1461 1586 1598 1603 1607 1610 3088 3093 3158 3171 3436 3501 3682 3684 3688 3702 3706 3750 3753 3754 3776", "B3LYP-D4_atoms_Å": "Ir 0.000 0.000 0.000; N 0.182 1.624 1.238; C 0.569 2.816 0.424; C 1.597 2.386 -0.595; O 1.004 1.241 -1.298; H -0.683 1.822 1.754; H 0.902 1.432 1.947; H 0.976 3.604 1.072; H -0.336 3.190 -0.073; H 1.796 3.171 -1.335; H 2.533 2.055 -0.123; O -1.783 0.679 -0.789; O -0.145 -1.650 -1.311; O 1.772 -0.718 0.778; O -1.096 -1.135 1.336; H 1.664 0.799 -1.864; H -2.461 0.888 -0.120; H -1.687 1.480 -1.337; H -0.647 -1.458 -2.124; H 0.716 -2.001 -1.604; H 2.520 -0.678 0.152; H 1.719 -1.645 1.078; H -0.699 -1.198 2.225; H -1.228 -2.054 1.033", "forms_compared_with_outer_waters": {"about": "Each is from its own search, and as DFT left it. Their free energies are by ωB97M-V and the learned potential's vibrations, and are unsure by about 10 kJ/mol. ", "forms": [{"form": "[Ir(C₂H₇NO)(H₂O)₄]³⁺", "spin": "singlet", "shape": "octahedral", "donors": {"amine N of C₂H₇NO": 1, "alcohol OH of C₂H₇NO": 1, "H₂O": 4}, "the_ligands'_movable_protons_are_on": {"alcohol O, bound to the centre": 1}, "free_energy_kJ_per_mol": 0}, {"form": "[Ir(C₂H₇NO)(H₂O)₅]³⁺", "spin": "singlet", "shape": "octahedral", "donors": {"amine N of C₂H₇NO": 1, "H₂O": 5}, "the_ligands'_movable_protons_are_on": {"alcohol O": 1}, "free_energy_kJ_per_mol": 4}]}, "its_clusters_with_outer_waters": [{"hydrogen_bonds_given_to_the_outer_waters": 11, "hydrogen_bonds_taken_from_them": 2, "ωB97M-V_charge_on_them_e": 0.82, "B3LYP-D4_bonds_to_the_centre_Å": {"alcohol OH of C₂H₇NO": [2.056], "amine N of C₂H₇NO": [2.06], "H₂O": [2.07, 2.07, 2.072, 2.108]}, "ωB97M-V_chemical_potential_less_that_with_no_outer_waters_kJ_per_mol": -77.5}], "the_first_cluster's_B3LYP-D4_atoms_Å": "Ir 0.000 0.000 0.000; N 0.128 1.147 1.706; C 0.602 2.513 1.349; C 1.656 2.384 0.273; O 1.066 1.578 -0.776; H -0.768 1.201 2.215; H 0.791 0.708 2.357; H 1.010 3.019 2.236; H -0.257 3.085 0.976; H 1.928 3.361 -0.148; H 2.558 1.879 0.652; O -1.667 1.083 -0.578; O -0.108 -1.114 -1.787; O 1.696 -1.031 0.595; O -1.191 -1.477 0.827; H 1.733 1.400 -1.529; H -2.506 0.728 -0.176; H -1.750 1.050 -1.569; H -0.420 -0.535 -2.525; H 0.724 -1.582 -2.065; H 2.501 -0.821 0.044; H 1.586 -2.024 0.500; H -1.053 -1.603 1.812; H -1.153 -2.379 0.392; O 1.488 -3.631 0.141; H 0.535 -3.893 0.083; H 1.929 -4.280 0.708; O -1.168 -3.921 -0.175; H -1.754 -4.507 0.372; H -1.451 -4.028 -1.097; O 2.106 -2.582 -2.282; H 2.172 -3.147 -3.066; H 1.963 -3.180 -1.510; O 2.808 1.221 -2.614; H 3.326 0.502 -2.175; H 2.438 0.821 -3.416; O -3.587 -0.081 0.848; H -3.015 -0.877 0.846; H -4.470 -0.368 0.571; O 1.799 -0.871 3.488; H 1.981 -1.017 2.542; H 0.863 -1.150 3.588; O -2.409 0.793 3.204; H -2.920 1.285 3.864; H -3.030 0.583 2.473; O 0.237 2.975 -3.773; H 0.597 3.032 -4.672; H 1.017 2.901 -3.201; O 3.754 -0.803 -1.112; H 3.378 -1.552 -1.637; H 4.657 -1.056 -0.867; O -2.709 -5.418 1.460; H -2.613 -6.379 1.357; H -3.661 -5.257 1.359; O -1.308 0.814 -3.219; H -1.984 0.681 -3.901; H -0.762 1.591 -3.506; O -0.947 -1.490 3.451; H -1.367 -2.204 3.952; H -1.526 -0.694 3.559"}], "run_times": ["a search by a learned potential (OrbMol-v2, with a cheap continuum), with single points by B3LYP-D4 in C-PCM water in PySCF, 3 runs (3 to 19 atoms): 18 to 113 s each on 8 vCPUs (AMD EPYC, Intel Xeon).", "relaxation of the likeliest forms by B3LYP-D4 in C-PCM water, in PySCF, 2 runs (19 to 27 atoms): 425 to 1,084 s each on 8 vCPUs (AMD EPYC).", "a search by a learned potential (OrbMol-v2, with a cheap continuum), with single points and forces by B3LYP-D4 in C-PCM water in PySCF, 2 runs (19 to 27 atoms): 163 to 390 s each on 8 vCPUs (AMD EPYC).", "relaxation of the likeliest forms by B3LYP-D4 in C-PCM water, in PySCF, 2 runs (3 to 11 atoms): 17 to 141 s each on 4 vCPUs (AMD EPYC, Intel Xeon).", "vibrations by B3LYP-D4 in C-PCM water, in PySCF, 2 runs (3 to 11 atoms): 5 to 93 s each on 4 vCPUs (AMD EPYC).", "def2-TZVPD single points in PySCF, in four functionals in SMD water, and in ωB97M-V also in C-PCM and a vacuum, 12 runs (3 to 27 atoms): 11 to 1,291 s each on 4 vCPUs (AMD EPYC, Intel Xeon).", "vibrations by B3LYP-D4 in C-PCM water, in PySCF, 3 runs (19 to 27 atoms): 270 to 998 s each on 16 vCPUs (AMD EPYC, Intel Xeon).", "a search of outer waters by a learned potential (OrbMol-v2, with a cheap continuum), 8 runs (47 to 63 atoms): 487 to 1,221 s each on 32 vCPUs (AMD EPYC, Intel Xeon).", "relaxation with outer waters by B3LYP-D4 in C-PCM water, in PySCF, 8 runs (47 to 63 atoms): 538 to 1,396 s each on 16 vCPUs (AMD EPYC, Intel Xeon).", "vibrations with outer waters by B3LYP-D4 in C-PCM water, in PySCF, 12 runs (47 to 60 atoms): 1,372 to 2,356 s each on 32 vCPUs (AMD EPYC, Intel Xeon).", "def2-TZVPD single points in PySCF, in three functionals in SMD water, 6 runs (47 to 55 atoms): 525 to 1,397 s each on 16 vCPUs (AMD EPYC, Intel Xeon).", "def2-TZVPD single points in PySCF, in three functionals in SMD water, 2 runs (60 to 63 atoms): 835 to 1,000 s each on 32 vCPUs (AMD EPYC)."]}